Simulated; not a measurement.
{"formula": "La4ScAg", "space_group": "P4/mmm", "property": "plasma frequency and Fermi velocity", "method": {"name": "r²SCAN", "program": "The DFT code and BoltzTraP2 26.3.1", "known_error": "In our tests on 28 metals, its plasma frequencies missed the measured ones by 13% in the median and were mostly too high, most of all in the magnets Fe and FeSn, at 1.7 and 2.6 times the measured."}, "notes": ["BoltzTraP2 interpolated the bands from 112 irreducible k-points. The sums over the Fermi surface are at 300 K, without spin–orbit coupling. The plasma frequency is Drude's, unscreened. All electrons are taken to have one mean free path λ, which isn't calculated. Correlations that make electrons heavier are left out.", "These are the figures of the magnetic order that is given, and can change much with that order.", "The remaining notes are on the crystal's structure and ground state.", "r²SCAN can give a metal moments that are too large, or that the real one lacks, and can choose the wrong order."], "structure": {"cell": {"a": 3.758, "c": 13.872}, "sites": [["La", "2g", 0, 0, 0.3602], ["La", "2h", 0.5, 0.5, 0.1692], ["Sc", "1a", 0, 0, 0], ["Ag", "1d", 0.5, 0.5, 0.5]], "relaxed_in": "r²SCAN", "starting_structure": "a calculated one from the Alexandria database"}, "values": {"plasma_frequency_eV": 3.17, "rms_fermi_velocity_1e5_m_per_s": 3.74, "resistivity_times_mean_free_path_1e-16_ohm_m2": 19.1, "lowest_plasma_frequency_eV": 2.02, "highest_plasma_frequency_eV": 3.61, "resistivity_times_mean_free_path_along_best_axis_1e-16_ohm_m2": 14.9, "resistivity_times_mean_free_path_along_worst_axis_1e-16_ohm_m2": 43.4, "spin_polarisation_of_current_percent": -33}, "ground_state": {"method": "r²SCAN", "program": "dft", "energy_above_hull_meV_per_atom": 39, "magnetic_order": "ferrimagnetic"}, "notes_on_the_results": {"notes": ["The plasma frequency is 3.61 eV in the ab plane and 2.02 along c, with a root mean square of 3.17.", "The resistivity times λ is 14.9 × 10⁻¹⁶ Ω m² in the ab plane and 43.4 along c, with a harmonic mean of 19.1.", "The mean plasma frequency is 1.83 eV for the majority spin and 2.59 eV for the minority spin, which add in squares. In these sums the two spins have 0.35 and 0.54 states per eV and atom, with root-mean-square velocities of 3.45 and 3.92 × 10⁵ m/s. With one relaxation time, the current's spin polarisation is 33%, in favour of the minority spin."]}, "run_times": {"this_property": ["r²SCAN single point with band energies, 3 runs (6 atoms, 484 k-points, spin-polarised): from 17 s (bands at 112 k-points) to 20 s (bands at 320 k-points) on 16 vCPUs (AMD EPYC), summing to 57 s.", "BoltzTraP2, band interpolation and Boltzmann transport, 2 runs (6 atoms, 13 bands): 6 s (56 irreducible k-points) and 7 s (112 irreducible k-points) on 4 vCPUs (AMD EPYC).", "Together these used 16 vCPU-minutes."]}}